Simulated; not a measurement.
{"formula": "GaSe", "space_group": "R3m", "property": "point defect", "of": {"defect": "Cl on Se's site", "site": ["Se", "3a", 0, 0, 0.4823]}, "method": {"name": "r²SCAN+rVV10 supercell at one k-point, searched from several starting structures in PBEsol, corrected for its size, and set against HSE06's band edges, with the energies of the states that are stable or nearly so from a larger supercell of 128 atoms", "program": "VASP 6.6.1, with our DFT code for the band edges and the permittivity, and pydefect 0.10.1 for the correction", "known_error": "Twenty donors' levels were 0.15 eV from measured ones on average, but the seven deeper than 0.1 eV were 0.4 off and the worst 1.4; formation energies were 0.5 eV off for Schottky and Frenkel pairs, nearly all in halides, and a like calculation of neutral oxygen vacancies was 0.8 eV off; those tests had no larger supercell."}, "notes": ["Cl₂ is taken as no richer than at 1000 K and 1 bar, and all else is at 0 K.", "The remaining notes are on the crystal's structure and ground state.", "The gap in r²SCAN+rVV10 is typically 20 to 30% too narrow, by our tests."], "structure": {"cell": {"a": 3.755, "c": 24.09}, "sites": [["Ga", "3a", 0, 0, 0], ["Ga", "3a", 0, 0, 0.1009], ["Se", "3a", 0, 0, 0.2853], ["Se", "3a", 0, 0, 0.4823]], "relaxed_in": "r²SCAN+rVV10", "starting_structure": "a calculated one from the Materials Project"}, "values": {"host_band_gap_eV": 1.84, "stable_charges": [1, -1], "transition_levels": [{"charges": "+1/-1", "above_valence_band_eV": 1.14, "below_conduction_band_eV": 0.7}], "formation_energy_with_fermi_level_at_valence_band_top_eV": {"+1": 0.26, "0": 1.56, "-1": 2.53, "-2": 4.71, "-3": 6.35}, "formation_energy_with_fermi_level_in_mid_gap_eV": 1.18, "growth_for_these_energies": {"favours_the_defect": "most", "chemical_potentials_from_elements_at_0_K_eV": {"Cl": -1.89, "Se": -1.35}, "in_equilibrium_with": ["elemental Ga", "solid GaCl₂ (structure by analogy)"]}, "capture_of_a_carrier": {"charge_before": -1, "captures": "hole", "zero_phonon_line_eV": 0.98, "relaxation_energy_eV": 0.63, "mean_phonon_energy_meV": 10, "huang_rhys_factor": 66.3, "classical_barrier_to_nonradiative_capture_eV": 0.05, "emission_peak_if_radiative_eV": null, "emission_width_at_300_K_eV": null}}, "ground_state": {"method": "r²SCAN+rVV10", "program": "our DFT code", "energy_above_hull_meV_per_atom": 0, "magnetic_order": "none"}, "notes_on_the_results": {"notes": ["Charges from +1 to −3 were calculated, in a supercell of 48 atoms whose images lie 11.2 Å apart. There, at one mean-value k-point, away from Γ, VASP relaxed 25 defect structures with PBEsol, and then, with r²SCAN+rVV10, the best at each charge that the defect held. A relaxation stops, often at its first step in the second functional, once it is predicted to gain under 4 meV more in the first or 8 meV in the second, and that gain is counted. One that runs out of steps may have up to 50 meV left. The size correction (after Kumagai and Oba) uses a static permittivity of 6.1 to 10.4 by axis. Each of two sites of Se had its own search through the charges. The numbers here are for the site Se2, on which the defect costs least in r²SCAN+rVV10, to within 0.05 eV, at a charge of −1.", "Aligned by the mean electrostatic potential, HSE06's valence-band top lies 0.18 eV below r²SCAN+rVV10's, and its conduction-band bottom 0.26 eV above r²SCAN+rVV10's, whose gap is 1.40 eV with the supercell's settings. Unless it is said below, a deep level stays put while those edges move, so its depth changes by that edge's shift.", "With r²SCAN+rVV10, VASP also relaxed the states that are stable or nearly so in a larger supercell, of 128 atoms whose images lie 15.0 Å apart, and corrected them likewise. That changed their energies by +0.03 eV at +1, 0.00 eV at 0, +0.03 eV at −1, +0.13 eV at −2 and +0.12 eV at −3. The results include those changes, while the structures, the relaxation that follows a capture and any other state's energy are the first cell's. Counting from the valence-band top, the first cell alone gave (+1/−1) at 1.14 eV.", "The level (+1/−1) takes more than one electron at once (negative U), and there the charge 0 lies 0.16 eV higher.", "At a charge of +1, it has 3 Ga at 2.52 Å, where Se had 3 Ga at 2.46 Å, and lies 0.3 Å off the site. At a charge of −1, it has 2 Ga at 2.34 to 2.42 Å, where Se had 3 Ga at 2.46 Å, and lies 0.8 Å off the site, and one Ga atom has moved 1.1 Å off its site.", "At a charge of −3 it or the atoms near it can rearrange, but the best such structure that was found misses being stable by 0.13 eV where it comes nearest: it has 1 Ga at 2.26 Å, where Se had 3 Ga at 2.46 Å, and lies 1.2 Å off the site, and one Ga atom has moved 1.7 Å towards the defect's site.", "At a charge of −1 the defect can capture a hole from the valence-band top, which frees 0.98 eV. The atoms then move, by 11.7 amu^½ Å in mass-weighted distance, and give 0.63 eV to phonons, so the emission peaks at 0.35 eV. Of that relaxation, 0.04 eV is the correction for the cell's size, mostly for the ions' polarisation beyond it. The motion and its forces are only those within the cell. By the forces that set off that motion, the phonons' mean energy is 10 meV, and so the Huang–Rhys factor is 66. That makes the band 0.18 eV wide at half its height in the cold, and 0.43 eV at 300 K. The two states' parabolas cross 0.05 eV up, which is the classical barrier to capture without light. Any error in HSE06's gap passes into these energies. This capture is at the level (0/−1), 0.98 eV above the valence-band top and 0.87 eV below the conduction-band bottom. That isn't among the levels above, since the state at a charge of 0 misses being stable by 0.16 eV where it comes nearest. In that state, with one unpaired electron and 40% of the atoms' spin on one Ga, it has 3 Ga at 2.42 to 2.94 Å, where Se had 3 Ga at 2.46 Å, and lies 0.4 Å off the site. Stiff modes rule the phonons' mean energy, so the Huang–Rhys factor is a lower bound. By these energies so much of what the capture frees goes to phonons that it would hardly give light, so its peak and width are only for information. In our tests in GaN, this method's emission peaks were 0.15 to 0.9 eV too low.", "The levels on the other site are only for information, and are from r²SCAN+rVV10's energies in the first supercell, counted from HSE06's valence-band top. On Se1 it costs as much in mid-gap, and has (+1/−1) at 1.20 eV.", "The size correction reaches 1.8 eV in the first supercell, so the energy at a charge of −3 is less sure. Only the nearest neighbours are listed, so longer bonds may be left out. An element's sites are numbered in the order in which the structure lists them."]}, "run_times": {"this_property": ["Our DFT code, r²SCAN single point, 2 runs (4 atoms): 5 s (100 k-points) and 12 s (400 k-points) on 4 vCPUs.", "Our DFT code, r²SCAN single point with band energies, 4 runs (4 atoms): from 7 s (100 k-points, bands at 25 k-points) to 11 s (100 k-points, bands at 80 k-points) on 4 vCPUs, summing to 36 s.", "Our DFT code, HSE06 single point with band energies (4 atoms, 196 k-points, bands at 2 k-points): 23 s on 16 vCPUs (AMD EPYC).", "Our DFT code, r²SCAN DFPT Γ-point phonons, permittivity and Born charges with their ground state (4 atoms, 256 k-points, 864-point k-mesh for the density and further k-points of its own for the field's response): 31 s on 16 vCPUs (AMD EPYC).", "pydefect, finite-size charge corrections, 30 runs: 2 to 4 s each on 4 vCPUs, summing to 80 s.", "Its runs, timed or not, include those on the perfect crystal, and any on an element, but not those behind its hull of competing phases."]}}